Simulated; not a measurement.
{"film": "amorphous In–Ga oxide (In:Ga = 2:1)", "defect": "a proton", "series": "Protons in whole cells of amorphous In–Ga–Zn oxides, from film to film", "method": "Plane-wave PAW DFT in our DFT code, at the one k-point (¼, ¼, ¼) and at the film's own fixed lattice. r²SCAN found the structures, with the middle of a smooth cutoff at 330 eV in the searches and then at 540 eV. HSE06, DD-PBE0 and HISS are single points at those structures, at 510 eV. DD-PBE0 has 1/ε∞ = 0.259 of exact exchange, by the film's calculated ε∞, and HISS is a double range-separated hybrid. An even number of electrons was relaxed without spin, and then tested for a lower magnetic state in r²SCAN, but not in the hybrids. \"HSE06, relaxed\" has each structure converged again in HSE06. The search alone was at the k-point (½, ½, ½). A site is named by the metals about its O in the perfect film. The proton was relaxed from three starts on every O, and from more on the lower ones, with no anneal of the film. The hydride was relaxed in holes throughout the cell, and again about the lowest. A minimum or a hop wasn't kept if its atoms that move over 0.5 Å are 20 or more, and form a chain across the cell, and so join their own images. A glass can relax for good when it's disturbed. So at low or limiting minima the defect was undone and the film relaxed, and any gain of over 0.05 eV was added back there, and at each minimum that is nearer to that film than to the first. That test can miss a gain, so a low site may still owe some of its depth to one. It can also find a gain that a form hadn't taken, which puts that form too high. At −1, H was also searched throughout the cell as a hydroxyl beside two electrons that metals trap, mostly by drawing two metals together as the O between them made way. That search was at (¼, ¼, ¼), and passed over any form whose undoing left the glass itself lower. Each such form has its own correction for images. It had no hops, so how fast it arises is unknown. The table's energies are r²SCAN single points at 540 eV on the search's structures. An O's lowest minimum may also be one that the search for hops came upon, and the low sites were searched hardest. The cell's lowest were relaxed again at 540 eV. A linear fit of ours, of the hybrids' energies to interatomic distances, then picked any further minima of charge +1 that a hybrid might put under the lowest, and up to three of those were converged too. One was passed over if it lay in another relaxed film, or if its own or a neighbour's undoing showed a gain in r²SCAN, or by that fit one of over half its depth in a hybrid. No value is the fit's. A formation energy has the Fermi level at the same method's conduction edge, with the atoms at rest, counts O from ½O₂ and H from ½H₂, and has Kumagai and Oba's correction for a charge's images, as the mean over the cell's converged structures at that charge. The level is the Fermi level at which the lowest forms that were found at the two charges tie, wherever they lie in the cell. It's counted from that edge, so one in the gap is negative. Lengths, charges and harmonic wavenumbers are r²SCAN's. In, Ga and Zn count as bonded to O within 2.65, 2.35 and 2.5 Å, and to H within 2.45, 2.2 and 2.25. A bond to O is broken or made if it passes that by 0.15 Å on both sides.", "film's_making": "The film is modelled by 8 cubic, periodic and stoichiometric cells of 180 atoms, with no surface and no hydrogen of their own. A learned potential cooled each from a melt, at 10 K/ps from 1,900 to 700 K, at no pressure. r²SCAN relaxed the cells to zero pressure, though a cube keeps a shear stress of about 1 GPa, and aged them: it put a vacancy (neutral, and +2) or a proton at each O, or a hydride beside each metal atom, relaxed, undid that and relaxed again, and kept any form that was over 0.04 eV lower with no O–O or metal–metal bond. A wider search can still find lower ones. A sputtered or ALD film isn't made so, and its structure may differ.", "known_errors": "In six cells of different compositions, r²SCAN's search for the proton went on with more starts at every O and about 70% more hops, which lowered the lowest site in one, by 0.06 eV. An anneal by a learned potential, of 32 ps at up to 900 K, then led to a deeper site in two, by 0.12 and 0.18 eV (9 and 15% of the long-range barrier), or in all six, by up to 0.5, if changes that span the cell count. None of those cells was of lowered density. Some of a site's depth in a hybrid may be a gain of the film's that r²SCAN lacks. The remaining tests were of defects at single sites in such films. Forms in five compositions were relaxed again in cells eight times as large, in r²SCAN at the lower cutoff and with no new search. Some bare vacancies then gave their electrons to the band, and fell by 0.4 to 1.5 eV (30% of r²SCAN's gap or more), so the small cell can hold forms that a film wouldn't. They were all three neutral ones whose filled level lay within 0.3 eV of the conduction edge, three of 13 from there to 0.7, and seven of nine at +1 within 0.6, but none of 13 deeper forms. With electrons kept at the defect, 39 levels moved by 0.05 eV (root mean square; 4% of that gap), and 81 formation energies by 0.06, but 20 others, in which more than five atoms move over 0.5 Å, by 0.18 (15%). At the same structures, 16 r²SCAN levels differed in VASP by 0.04 eV, and 40 formation energies by 0.07 (root mean squares; 3 and 5% of the gap). From each method's conduction edge, 29 levels lay on average 0.57 eV higher in r²SCAN than in the RPA with G₀W₀'s edge, and 0.40 higher in HSE06 (19 and 14% of G₀W₀'s gap). DD-PBE0's and HISS's differed from the RPA's by 2 and 5% of it (root mean squares), though their gaps are 17% wider. Those tests were made before the hydroxyl was searched at −1. With about twice the starts its energy stayed within 0.05 eV at 17 of 24 sites, fell at six, by up to 0.3 eV (about 25% of r²SCAN's gap), and rose at one, by 0.4. A site then also starts from the whole cell's other minima, which lowered about one in eight, by a median of 0.3 eV and up to 1.2. Others may be missed by as much. In cells eight times as large, 20 forms with two electrons trapped beside one H were relaxed again too. Five of the nine whose filled level lay over r²SCAN's conduction edge or within 0.3 eV of it gave them to the band, but none of 11 deeper ones. With their electrons kept, their levels moved by 0.05 eV (root mean square; 3% of r²SCAN's gap). With the hydroxyl, 13 r²SCAN levels differed in VASP by 0.02 eV (2% of the gap), and 11 lay on average 0.57 eV over the RPA's, HSE06's 0.36 over, DD-PBE0's 0.04 under and HISS's 0.06 over (19, 12, 1 and 2% of G₀W₀'s gap). The correction for images puts its whole charge at the H, which by a model of two point charges lowers its level by about 0.02 eV.", "lab_check": "We found no measured thermodynamic level or formation energy of this defect in an amorphous film, so those and their trends with composition are unchecked. r²SCAN and HSE06 make H a shallow donor in crystalline ZnO, In₂O₃ and β-Ga₂O₃, as H or muonium is observed to be, while DD-PBE0 and HISS put its (+1/−1) level 0.3 eV under β-Ga₂O₃'s conduction edge. In dense amorphous InGaZnO₄ each method makes the lowest H⁺ stabler than the lowest H⁻ up to the conduction edge, in all eight cells, and in HSE06 no neutral atom was stable at any of 58 sites, as measured carriers and muons imply. A hydroxyl beside two trapped electrons, which was searched after that check, is stabler than the cell's lowest H⁺ at the edge in one of them in DD-PBE0 and HISS, and in none in r²SCAN or HSE06. With no bar set, H⁻'s filled level there (at the 50 or so sites where it stood out from the valence band) was on average 27% shallower in HSE06 than a measured state that grows with H but may be OH's, and 3 to 6% deeper in HISS and DD-PBE0. Five of hydrogen's harmonic wavenumbers in crystalline ZnO and In₂O₃ were 5.3% from measured ones in r²SCAN (root mean square, with the stretches' anharmonicity taken out), which just misses our bar of 5%. HSE06's gap of amorphous InGaZnO₄ is 21% under measured ones, and DD-PBE0's and HISS's are 8 to 9% over.", "cell": {"name": "cell 7", "atoms": "In48 Ga24 O108", "side_Å": 13.21, "film's_density_g/cm³": 6.44, "defects_per_cm³": "4e+20"}, "table_in_r²SCAN": {"columns": "the O and its metals; and at its lowest minimum, H's distances to that O and to the next in Å, the furthest move of an atom of the film in Å, and the energy. Energies are in eV, over the table's lowest.", "rows": ["72 In4 0.990 1.67 0.6 1.27", "73 In3 0.994 1.86 0.3 0.25", "74 In2Ga2 0.966 2.33 0.8 0.81", "75 In2Ga 1.022 1.56 0.4 0.91", "76 In2Ga 0.995 1.65 0.8 0.18", "77 In2Ga 0.971 2.42 0.7 1.23", "78 In2Ga 0.971 2.48 0.2 0.49", "79 In2Ga2 1.064 1.42 0.3 0.48", "80 InGa2 0.984 1.81 0.7 0.62", "81 In2Ga 0.995 1.70 0.3 0.68", "82 In3 0.978 2.37 0.5 0.81", "83 In3Ga 0.997 1.71 1.4 1.00", "84 In2Ga 0.976 2.17 0.6 0.28", "85 In3 1.001 1.68 0.4 1.29", "86 InGa2 0.991 1.91 0.3 1.35", "87 In4 0.978 2.05 0.5 1.23", "88 In4 0.982 2.13 0.6 1.08", "89 In3Ga 0.969 2.36 0.5 1.29", "90 In2Ga2 0.969 2.41 1.0 1.32", "91 InGa2 0.973 2.07 0.8 0.88", "92 In3Ga 0.980 2.05 0.6 1.74", "93 In4 1.021 1.52 0.4 0.63", "94 In3Ga 1.045 1.48 0.5 0.39", "95 In2Ga 1.000 1.81 0.2 0.70", "96 In4 0.974 2.04 0.8 1.14", "97 In3 0.975 2.22 0.3 0.41", "98 In3Ga 0.968 2.28 0.6 1.46", "99 InGa2 1.006 1.69 0.9 0.81", "100 In3 0.965 2.32 0.5 1.03", "101 InGa2 0.992 2.11 0.7 1.61", "102 In3Ga 0.984 1.83 0.7 1.20", "103 In2Ga 0.993 1.69 0.3 0.45", "104 In4 0.973 2.30 0.8 0.86", "105 In3 0.983 2.07 0.5 1.12", "106 In2Ga 0.995 1.69 0.3 0.32", "107 In3Ga 1.006 1.78 0.8 1.09", "108 In2Ga 1.008 1.75 0.4 0.37", "109 InGa2 1.003 1.66 0.2 0.53", "110 In3 0.981 1.80 0.3 0.68", "111 In2Ga2 0.990 1.66 0.5 0.99", "112 In2Ga 1.021 1.57 0.5 0.43", "113 In3Ga 0.968 2.13 0.9 0.66", "114 In4Ga 0.973 2.04 0.3 0.91", "115 In3Ga 0.996 1.67 0.8 1.68", "116 In3Ga 1.060 1.49 0.7 1.01", "117 InGa3 1.013 1.55 0.5 1.65", "118 In3Ga 1.019 1.55 0.3 1.22", "119 In2Ga 0.983 1.83 0.8 0.19", "120 Ga3 0.982 1.73 0.7 1.27", "121 In2Ga2 0.982 1.94 0.7 1.31", "122 In3Ga 0.973 1.99 0.3 1.24", "123 In3Ga 1.029 1.56 0.8 1.04", "124 InGa2 0.996 1.76 0.5 0.90", "125 In2Ga 0.981 2.27 0.4 1.22", "126 In3Ga 0.974 2.13 0.6 1.11", "127 In3Ga 1.001 1.68 0.3 1.27", "128 In3Ga 0.987 1.81 0.5 1.07", "129 In3Ga 0.983 1.82 1.2 0.63", "130 In2Ga 0.990 1.73 0.3 0.89", "131 In3 1.011 1.60 0.6 0.22", "132 In4 0.986 1.80 0.7 1.61", "133 In4 0.974 1.83 1.2 1.03", "134 In2Ga 0.986 1.81 1.1 0.64", "135 In2Ga 0.985 1.79 0.4 1.21", "137 In4 1.014 1.53 0.5 0.86", "138 InGa2 0.984 1.81 0.7 0.52", "139 In2Ga2 0.973 2.07 0.8 0.36", "140 In2Ga 0.980 1.93 0.2 0.28", "141 In3Ga 0.981 1.71 0.4 1.45", "142 In2Ga 0.999 1.62 0.7 0.92", "143 InGa2 0.981 1.82 1.1 0.00", "144 In3Ga 0.998 1.57 1.4 1.14", "145 InGa2 1.038 1.43 0.8 0.74", "146 In3Ga 0.968 1.96 0.7 0.70", "147 In2Ga 0.979 1.73 0.6 1.29", "148 In3 0.992 1.92 0.7 1.34", "149 In2Ga2 0.985 1.93 0.6 1.67", "150 In3Ga 0.978 2.35 0.5 1.32", "151 In3Ga 0.983 1.79 1.1 0.92", "152 In3Ga 0.976 2.07 0.5 1.23", "153 In3 1.037 1.54 0.5 0.48", "154 In3 0.975 2.15 0.4 0.72", "155 In4 1.003 1.58 0.7 1.11", "156 In3Ga 1.038 1.51 0.5 1.27", "157 In2Ga 0.995 1.63 0.7 0.65", "158 In3Ga 0.980 1.97 0.7 0.73", "159 In2Ga2 0.988 1.92 1.1 1.03", "160 In2Ga 1.055 1.50 0.5 1.10", "161 In3 1.036 1.55 0.6 0.74", "162 In3 0.972 2.38 0.3 0.33", "163 In3Ga 1.034 1.47 0.5 1.17", "164 InGa2 1.006 1.64 0.5 1.10", "165 In3Ga 0.972 2.10 1.1 0.46", "166 In2Ga 0.993 1.92 0.7 1.07", "167 In3 0.977 2.00 1.4 0.11", "168 In4 1.045 1.53 0.6 1.69", "169 InGa3 1.021 1.68 1.2 1.34", "170 InGa2 0.978 2.16 0.3 1.55", "171 In3Ga 1.002 1.61 0.7 1.36", "172 In4 0.993 1.91 0.4 1.00", "173 In4 0.993 1.73 0.5 0.96", "174 In4 0.988 1.73 0.8 0.64", "175 InGa2 0.986 1.92 0.4 1.16", "176 InGa2 0.980 1.90 0.8 1.05", "177 In2Ga 0.972 2.49 0.4 1.04", "178 In3 1.017 1.60 0.3 0.40", "179 In3 0.974 1.83 0.2 1.18"], "mean_eV": 0.93, "standard_deviation_eV": 0.4, "mean_by_metals_eV": {"In3": "0.69 at 16 sites", "In2Ga": "0.72 at 23 sites", "InGa2": "0.91 at 14 sites", "In2Ga2": "1.00 at 8 sites", "In4": "1.08 at 14 sites", "In3Ga": "1.10 at 28 sites"}}, "O_on_which_no_minimum_was_kept": {"In2Ga": 1}, "cell's_gap_eV": {"r²SCAN": 1.38, "HSE06": 2.38, "DD-PBE0": 3.15, "HISS": 3.3, "HSE06, relaxed": 2.45}, "lowest_at_charge_+1": [{"site": "O 143 (InGa2)", "its_metals_in_the_perfect_film_(and_how_many_O_each_has)": "Ga at 1.83 Å (4 O), Ga at 1.92 Å (5 O), In at 2.27 Å (5 O)", "hydrogen_is": "a hydroxyl", "hydrogen": [{"nearest_O_Å": 0.981, "next_O_Å": 1.82, "between_those_O_Å": 2.78, "nearest_O's_metals": "Ga at 1.89 Å (5 O), In at 2.21 Å (5 O)", "Bader_charge_e": 0.62}], "H's_wavenumbers_cm⁻¹": [3385, 1069, 630], "film's_change": {"furthest_move": "Ga by 1.15 Å", "move_over_0.5_Å": "1 Ga and 3 O", "bonds_broken": "3 In–O and 2 Ga–O", "bonds_made": "2 Ga–O"}, "atoms_within_3.5_Å_xyz": "H 0.00 0.00 0.00; O 0.34 0.91 -0.14; O -0.20 -1.78 0.32; Ga -0.90 2.32 -0.39; Ga -1.65 -1.50 1.43; Ga 1.72 -2.12 0.06; In 2.53 1.17 -0.01; O -2.43 -0.92 -1.11; O 2.68 -0.71 -0.92; O -2.54 0.11 1.48; In -0.93 -2.40 -1.69; O -0.41 -0.75 -3.03; O 2.07 -1.64 1.93; O -0.65 2.15 -2.39; O -0.54 2.95 1.38; O 2.21 1.36 2.09; O -2.69 1.86 -0.65; O 1.17 -2.83 -1.63", "formation_energy_eV": {"r²SCAN": -1.51, "HSE06": -1.5, "DD-PBE0": -1.18, "HISS": -1.34, "HSE06, relaxed": -1.44}}, {"site": "O 143 (InGa2)", "its_metals_in_the_perfect_film_(and_how_many_O_each_has)": "Ga at 1.83 Å (4 O), Ga at 1.92 Å (5 O), In at 2.27 Å (5 O)", "hydrogen_is": "a hydroxyl", "hydrogen": [{"nearest_O_Å": 0.993, "next_O_Å": 1.67, "between_those_O_Å": 2.65, "nearest_O's_metals": "Ga at 1.84 Å (4 O), In at 2.24 Å (5 O)", "Bader_charge_e": 0.63}], "H's_wavenumbers_cm⁻¹": [3109, 1180, 758], "film's_change": {"furthest_move": "Ga by 1.17 Å", "move_over_0.5_Å": "1 Ga and 1 O", "bonds_broken": "2 In–O and 2 Ga–O", "bonds_made": "1 Ga–O"}, "atoms_within_3.5_Å_xyz": "H 0.00 0.00 0.00; O 0.31 0.94 -0.10; O -0.27 -1.63 0.25; Ga -0.93 2.27 -0.38; Ga -1.72 -1.33 1.37; Ga 1.68 -1.96 -0.01; O -2.47 -0.69 -1.18; In 2.51 1.33 -0.05; O 2.63 -0.53 -1.00; O -2.59 0.31 1.40; In -1.00 -2.24 -1.76; O 2.01 -1.41 1.84; O -0.49 -0.52 -3.10; O 1.11 -2.63 -1.71; O 2.17 1.59 2.02; O -0.67 2.46 -2.29; O -0.54 3.21 1.18", "formation_energy_eV": {"r²SCAN": -1.45, "HSE06": -1.41, "DD-PBE0": -1.09, "HISS": -1.22, "HSE06, relaxed": -1.36}}], "lowest_H⁻_at_charge_−1,_from_168_starts": [{"hydrogen_is": "H on metal", "hydrogen": [{"nearest_O_Å": 2.534, "its_metals": "In at 1.74 Å (5 O)", "Bader_charge_e": -0.38}], "H's_wavenumbers_cm⁻¹": [1732, 644, 514], "film's_change": {"furthest_move": "O by 1.28 Å", "move_over_0.5_Å": "5 O and 2 In", "bonds_broken": "3 In–O", "bonds_made": "3 In–O"}, "atoms_within_3.5_Å_xyz": "H 0.00 0.00 0.00; In -1.23 1.21 -0.22; O 1.94 1.18 1.12; O 2.15 -1.00 -0.94; In 2.25 -0.90 1.17; O -1.22 -2.47 0.01; O -2.07 0.41 1.79; O -2.49 -0.02 -1.46; In -1.33 -1.61 2.06; O 0.75 -2.04 1.96; O -0.23 2.67 -1.44; In 0.69 -3.25 -0.10; O -0.32 3.10 1.23; In -2.03 -1.97 -1.84; Ga 2.37 0.05 -2.43; Ga 1.06 2.30 2.27", "formation_energy_eV": {"r²SCAN": 1.17, "HSE06": 0.82, "DD-PBE0": 0.45, "HISS": 0.11, "HSE06, relaxed": 0.79}}, {"hydrogen_is": "H on metal", "hydrogen": [{"nearest_O_Å": 2.53, "its_metals": "Ga at 1.56 Å (4 O)", "Bader_charge_e": -0.39}], "H's_wavenumbers_cm⁻¹": [1866, 838, 505], "film's_change": {"furthest_move": "O by 0.57 Å", "move_over_0.5_Å": "1 O"}, "atoms_within_3.5_Å_xyz": "H 0.00 0.00 0.00; Ga 1.51 0.31 -0.26; O 1.75 -0.61 1.72; O 0.86 1.38 -1.98; O -1.48 -1.80 -1.39; In -2.45 -1.60 0.37; O -2.87 0.40 0.60; O 2.31 1.94 0.32; O -1.46 -1.64 2.16; O 0.37 -3.07 0.05; O 1.21 -1.29 -2.56; Ga 0.13 -2.63 -1.77; In -1.88 1.69 1.96; Ga 0.26 0.15 -3.20; In 0.46 -2.41 2.09; O -0.89 3.03 0.67; O 3.14 -0.57 -0.64; In -0.45 2.94 -1.46; O 0.44 1.50 3.02", "formation_energy_eV": {"r²SCAN": 1.19, "HSE06": 1.12, "DD-PBE0": 0.77, "HISS": 0.71, "HSE06, relaxed": 1.07}}], "level_(+1/−1)_with_H⁻_alone_at_−1,_from_the_conduction_edge_eV": {"r²SCAN": 1.34, "HSE06": 1.16, "DD-PBE0": 0.81, "HISS": 0.72, "HSE06, relaxed": 1.12}, "methods_agree_on_its_sign": true, "lowest_hydroxyls_beside_two_trapped_electrons_at_charge_−1,_from_378_starts": [{"hydrogen_is": "a hydroxyl", "hydrogen": [{"nearest_O_Å": 0.973, "next_O_Å": 2.42, "between_those_O_Å": 3.31, "nearest_O's_metals": "In at 2.21 Å (6 O), In at 2.27 Å (5 O), In at 2.33 Å (5 O)", "Bader_charge_e": 0.59}], "trapped_electrons": {"of_the_highest_filled_level": "In with 3 O has 20% (and gains 0.63 e), In with 4 O has 15% (and gains 0.46 e)", "closest_of_those_metals": "In–In at 2.86 Å, against 3.48 in the perfect film"}, "H's_wavenumbers_cm⁻¹": [3624, 887, 714], "film's_change": {"furthest_move": "O by 2.24 Å", "move_over_0.5_Å": "1 O, 1 In and 1 Ga", "bonds_broken": "1 In–O", "bonds_made": "1 Ga–O"}, "atoms_within_3.5_Å_xyz": "H 0.00 0.00 0.00; O -0.52 -0.71 0.41; O 2.05 0.86 -0.96; O 0.12 2.18 1.08; O -0.59 -0.82 -2.33; In 0.04 -2.39 -1.10; In -2.25 0.33 1.32; In 0.40 -1.67 2.25; In 2.15 1.65 1.03; O -2.62 1.39 -0.41; O 1.92 -0.26 2.37; O 0.91 -2.97 0.76; O 0.21 2.17 -2.36; In -0.54 3.16 -0.69; O 2.02 -2.22 -1.64; In -2.57 0.30 -2.25; O -1.47 -0.92 2.97", "formation_energy_eV": {"r²SCAN": 0.73, "HSE06": 0.75, "DD-PBE0": 0.43, "HISS": 0.74, "HSE06, relaxed": 0.69}, "notes": ["It came from the search at a single site, whose runs are in that one's record."]}, {"hydrogen_is": "a hydroxyl", "hydrogen": [{"nearest_O_Å": 0.987, "next_O_Å": 1.77, "between_those_O_Å": 2.72, "nearest_O's_metals": "Ga at 1.88 Å (4 O), In at 2.13 Å (5 O), In at 2.63 Å (6 O)", "Bader_charge_e": 0.62}], "trapped_electrons": {"of_the_highest_filled_level": "In with 4 O has 20% (and gains 0.62 e), In with 5 O has 15% (and gains 0.43 e)", "closest_of_those_metals": "In–In at 2.92 Å, against 3.48 in the perfect film"}, "H's_wavenumbers_cm⁻¹": [3284, 1019, 861], "film's_change": {"furthest_move": "O by 2.25 Å", "move_over_0.5_Å": "3 O and 1 In", "bonds_broken": "2 In–O", "bonds_made": "1 Ga–O"}, "atoms_within_3.5_Å_xyz": "H 0.00 0.00 0.00; O -0.44 -0.88 -0.10; O 0.26 1.74 -0.20; Ga -0.72 -1.48 -1.86; Ga 2.04 1.30 -0.69; In 0.18 -2.36 1.31; O -1.79 -0.02 -2.08; In -2.71 0.43 -0.14; O 2.36 0.92 1.13; O -0.44 -0.92 2.72; Ga -0.61 2.17 -1.84; O 0.90 1.17 -2.67; O 2.09 -2.20 0.50; O 2.96 -0.21 -1.34; In -0.42 2.98 1.39; O -2.45 1.39 1.74; O -2.27 2.33 -0.92", "formation_energy_eV": {"r²SCAN": 0.82, "HSE06": 0.82, "DD-PBE0": 0.5, "HISS": 0.8, "HSE06, relaxed": 0.74}, "notes": ["Here, in r²SCAN, the highest filled level lies over the conduction edge or within 0.3 eV of it, so in a larger cell the band may take its electrons."]}, {"hydrogen_is": "a hydroxyl", "hydrogen": [{"nearest_O_Å": 0.97, "next_O_Å": 2.38, "between_those_O_Å": 3.32, "nearest_O's_metals": "Ga at 2.00 Å (5 O), In at 2.30 Å (6 O), In at 2.50 Å (5 O)", "Bader_charge_e": 0.56}], "trapped_electrons": {"of_the_highest_filled_level": "In with 4 O has 20% (and gains 0.60 e), In with 5 O has 18% (and gains 0.45 e)", "closest_of_those_metals": "In–In at 2.77 Å, against 3.47 in the perfect film"}, "H's_wavenumbers_cm⁻¹": [3665, 836, 609], "film's_change": {"furthest_move": "O by 1.82 Å", "move_over_0.5_Å": "2 O and 1 Ga", "bonds_broken": "2 In–O and 1 Ga–O", "bonds_made": "2 Ga–O"}, "atoms_within_3.5_Å_xyz": "H 0.00 0.00 0.00; O -0.95 0.10 -0.15; O 2.18 0.16 0.94; Ga -1.72 -1.63 0.51; O 1.58 -1.33 -1.47; In 2.40 0.56 -1.10; O -1.45 -0.87 2.22; In -1.96 1.19 1.61; O 0.63 1.12 -2.50; Ga 1.45 1.58 1.85; O -0.38 -2.90 0.44; In -1.44 0.59 -2.55; O -0.19 2.41 1.80; O 1.78 2.55 -0.56; Ga 0.18 -1.39 2.86; In 1.81 -2.65 0.15; O -1.15 -1.63 -2.61; O 0.93 0.32 3.24", "formation_energy_eV": {"r²SCAN": 0.96, "HSE06": 0.73, "DD-PBE0": 0.4, "HISS": 0.44, "HSE06, relaxed": 0.69}, "notes": ["Here, in r²SCAN, the highest filled level lies over the conduction edge or within 0.3 eV of it, so in a larger cell the band may take its electrons."]}, {"hydrogen_is": "a hydroxyl", "hydrogen": [{"nearest_O_Å": 0.996, "next_O_Å": 1.67, "between_those_O_Å": 2.61, "nearest_O's_metals": "Ga at 1.89 Å (4 O), In at 2.16 Å (5 O), In at 2.53 Å (6 O)", "Bader_charge_e": 0.63}], "trapped_electrons": {"of_the_highest_filled_level": "In with 4 O has 21% (and gains 0.66 e), In with 5 O has 17% (and gains 0.47 e)", "closest_of_those_metals": "In–In at 2.72 Å, against 3.38 in the perfect film"}, "H's_wavenumbers_cm⁻¹": [3106, 1117, 935], "film's_change": {"furthest_move": "O by 1.77 Å", "move_over_0.5_Å": "7 O, 2 In and 1 Ga", "bonds_broken": "8 In–O and 1 Ga–O", "bonds_made": "4 In–O and 3 Ga–O"}, "atoms_within_3.5_Å_xyz": "H 0.00 0.00 0.00; O -0.59 -0.80 0.01; O 0.38 1.62 -0.17; Ga -0.81 -1.41 -1.77; In 0.03 -2.38 1.35; O -1.90 0.04 -2.01; In -2.80 0.44 -0.09; Ga -0.62 2.16 -1.81; In -0.65 2.42 1.45; O 1.80 -2.27 0.30; Ga 2.23 1.80 -0.54; O -0.50 -0.94 2.80; O 2.90 0.11 -1.04; O 0.73 1.22 -2.75; O -2.15 2.38 -0.67; O -2.47 1.34 1.86; In 3.18 -0.80 1.01; O 0.52 -1.76 -2.93", "formation_energy_eV": {"r²SCAN": 0.92, "HSE06": 0.6, "DD-PBE0": 0.26, "HISS": 0.2, "HSE06, relaxed": 0.55}, "notes": ["Here, in r²SCAN, the highest filled level lies over the conduction edge or within 0.3 eV of it, so in a larger cell the band may take its electrons."]}], "that_level_with_the_lower_of_H⁻_and_a_hydroxyl_beside_two_trapped_electrons_eV": {"r²SCAN": 1.12, "HSE06": 1.05, "DD-PBE0": 0.72, "HISS": 0.72, "HSE06, relaxed": 0.99}, "methods_agree_on_that_one's_sign": true, "notes": ["The defect was undone at 57 minima of charge +1, and the film gained under 0.05 eV at each."], "run_times": ["rough r²SCAN relaxations of a search, in our DFT code, 61 runs (181 atoms): 226 to 648 s each on 8 vCPUs (AMD EPYC).", "r²SCAN single points at the search's sites, with the search for lower states, in our DFT code, 5 runs (181 atoms): 56 to 121 s each on one H200.", "rough r²SCAN relaxations of a search, in our DFT code, 22 runs (180 to 181 atoms): 7 to 61 s each on one H200.", "r²SCAN relaxation and single point, in our DFT code, 10 runs (180 to 181 atoms): 12 to 21 s each on one H200.", "single points in HSE06, DD-PBE0, HISS, with the search for lower states, in our DFT code, 22 runs (180 to 181 atoms): 38 to 52 s each on one H200.", "HSE06 relaxation and single point, in our DFT code, 10 runs (180 to 181 atoms): 21 to 29 s each on one H200.", "single points in r²SCAN, HSE06, DD-PBE0, HISS, with the search for lower states, in our DFT code (180 atoms): 129 s on one H200.", "single points in HSE06, with the search for lower states, in our DFT code (180 atoms): 40 s on one H200.", "the whole cell's rough r²SCAN force constants, by finite differences, in our DFT code, 19 runs (181 atoms): 125 to 170 s each on one H200.", "r²SCAN saddle search and single point, in our DFT code, 12 runs (181 atoms): 13 to 20 s each on one H200.", "HSE06 saddle search and single point, in our DFT code, 12 runs (181 atoms): 30 to 52 s each on one H200.", "the molecule H₂ in each method, in our DFT code (2 atoms): 61 s on one H200.", "r²SCAN force constants by finite differences, in our DFT code, 9 runs (181 atoms): 10 to 19 s each on one H200.", "rough r²SCAN relaxations of a search, in our DFT code, 100 runs (180 to 181 atoms): 103 to 4,850 s each on 4 vCPUs (AMD EPYC, Intel Xeon).", "r²SCAN relaxation and single point, in our DFT code, 5 runs (180 to 181 atoms): 499 to 713 s each on 8 vCPUs (Intel Xeon).", "single points in HSE06, DD-PBE0, HISS, with the search for lower states, in our DFT code, 3 runs (181 atoms): 44 to 49 s each on one H100.", "HSE06 relaxation and single point, in our DFT code, 3 runs (181 atoms): 27 to 39 s each on one H100.", "r²SCAN force constants by finite differences, in our DFT code, 3 runs (181 atoms): 389 to 650 s each on 8 vCPUs (AMD EPYC, Intel Xeon)."]}